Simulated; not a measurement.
{"formula": "Ba2InGa2Sb4", "space_group": "C2/m", "property": "orbital make-up of the electronic states", "method": {"name": "r²SCAN+rVV10, with Löwdin's projections of the states", "program": "our DFT code", "known_error": "In our tests on 61 crystals, our DFT code and VASP agreed within 0.05 eV on a centre and 1 point on a share nine times in ten, but another choice of orbitals often changes a share by 10 to 60% of itself, and typically moves a centre by 0.1 eV, or by 0.3 for an early metal's d and 0.7 for a metal's p."}, "notes": ["Our DFT code projects the states on free atoms' orbitals, made orthogonal by Löwdin's method, and our own script averages over energy, so counts and shares are approximate.", "A shell's centre is the mean energy of the middle 80% of its filled states, over all its element's atoms, and its marks are the means around their 10% and 90% points. Its count includes its share of the bonds, so a formally empty shell has one too.", "Energies are from the Fermi level, and states are counted down to −17 eV. A shell may have gaps between its marks, so its centre is a mean and needn't be a level. Weight in a distant band can pull a mark far out, and the centre too.", "Densities of states are of both spins, and are converged to about 5%, except beside narrow peaks and in dips. Those at the Fermi level are averaged over about 0.1 eV, so beside a steep edge they take in its tail.", "The rest of the states lies in shells that aren't named, such as most elements' outer s, or in no orbital, as between the atoms. Most metals' empty p shells aren't projected on, so their neighbours' counts and shares take in part of that weight.", "The empty d shell of Ba is projected on for the shares, and not for the counts.", "The d shell of Ba is wide enough to take in part of the neighbours' states, so its weight at the Fermi level can be too high.", "These states are calculated without spin–orbit coupling, which would split Ba 5p, In 5p and Sb 5p."], "structure": {"cell": {"a": 16.982, "b": 4.987, "c": 7.067, "beta": 112.79}, "sites": [["Ba", "4i", 0.1394, 0, 0.5919], ["In", "2a", 0, 0, 0], ["Ga", "4i", 0.3333, 0, 0.0217], ["Sb", "4i", 0.2002, 0, 0.167], ["Sb", "4i", 0.5, 0, 0.278]], "relaxed_in": "r²SCAN+rVV10", "starting_structure": "a calculated one from the Alexandria database"}, "values": {"filled_shells": {"Ba 5p": {"electrons_per_atom": 6.0, "centre_eV": -14.19, "lower_mark_eV": -14.3, "upper_mark_eV": -13.6}, "In 5s": {"electrons_per_atom": 1.5, "centre_eV": -4.47, "lower_mark_eV": -8.3, "upper_mark_eV": -0.5}, "In 5p": {"electrons_per_atom": 1.7, "centre_eV": null, "lower_mark_eV": null, "upper_mark_eV": -1.3}, "Ga 4s": {"electrons_per_atom": 1.3, "centre_eV": -6.41, "lower_mark_eV": -10.6, "upper_mark_eV": -1.8}, "Ga 4p": {"electrons_per_atom": 2.1, "centre_eV": null, "lower_mark_eV": null, "upper_mark_eV": -1.1}, "Sb 5s": {"electrons_per_atom": 1.6, "centre_eV": -9.31, "lower_mark_eV": -10.9, "upper_mark_eV": -4.8}, "Sb 5p": {"electrons_per_atom": 3.8, "centre_eV": -2.77, "lower_mark_eV": -6.2, "upper_mark_eV": -1.1}}, "states_at_the_fermi_level_per_eV_per_atom": 0.19, "mean_states_per_eV_per_atom_in_ranges_from_the_fermi_level": {"−1.5 to 0 eV": 0.36, "−0.3 to 0 eV": 0.24, "0 to 0.3 eV": 0.2, "0 to 1.5 eV": 0.39}, "shares_at_the_fermi_level_percent": {"Sb 5p": 33, "Ga 4p": 19, "Ba 5d": 15, "Ga 4s": 12, "In 5s": 6, "In 5p": 5, "Sb 5s": 5, "the rest": 5}, "states_at_the_fermi_level_per_eV_per_atom_of_its_element": {"Ba 5d": 0.13, "In 5s": 0.11, "In 5p": 0.089, "Ga 4s": 0.099, "Ga 4p": 0.17, "Sb 5s": 0.02, "Sb 5p": 0.14}}, "ground_state": {"method": "r²SCAN+rVV10", "program": "our DFT code", "energy_above_hull_meV_per_atom": 55, "magnetic_order": "none"}, "notes_on_the_results": {"notes": ["Part of In 5p lies far down, among the s bands, which pull its lower mark down to −10.3 eV, and can pull its centre too, which comes out at −4.43 eV, so neither is given as a value.", "Part of Ga 4p lies far down, among the s bands, which pull its lower mark down to −10.4 eV, and can pull its centre too, which comes out at −4.30 eV, so neither is given as a value.", "Within 1.5 eV of the Fermi level the density of states, per eV and atom and averaged over about 0.1 eV, is highest (0.79) at the lower end of that range. Within 1.5 eV of the Fermi level it is lowest (0.17) at +0.05 eV."]}, "run_times": {"this_property": ["Our DFT code, r²SCAN+rVV10 single point with density of states, 2 runs (9 atoms, 384 k-points, 1,960-point k-mesh for the density of states): 72 to 78 s each on 16 vCPUs (AMD EPYC).", "Of these, the runs added for the analysis of the shells (methods run: r²SCAN+rVV10) used 21 vCPU-minutes.", "Of these, the runs added for the analysis of the Fermi level (methods run: r²SCAN+rVV10) used 19 vCPU-minutes.", "A calculation may also rest on runs that weren't added for it."]}}